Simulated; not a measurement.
{"material": "amorphous SiO₂/largely crystalline HfO₂ with an oxide layer of 50% Ho and 50% Tl", "family": "dipole layers between amorphous silica and largely crystalline hafnia", "design": {"dopant": "Ho", "codopant": "Tl", "share": 50}, "added_cations_1e14_per_cm2": {"Ho": 3.63, "Tl": 3.63}, "method": "Learned potentials made this structure. NEP89 quenched the two films, and PET-MAD relaxed them, and then, with every mass set to 25 u, melted the middle of the stack at 5000 K, held it at 3200 K for 4.5 ps, cooled it to 1400 K in 9 ps and then to 100 K, and relaxed it. r²SCAN in our DFT code at 500 eV (PAW, Γ point, dipole correction) then relaxed it for up to 12 steps, towards 0.12 eV/Å. Atoms tagged 0 stayed where the potentials put them, and those tagged 2 moved as one body. The undoped stacks' and crystalline oxides' values were calculated beforehand in our DFT code, with the same PAW files. A threshold shift is the vacuum step of a blank, which is the same stack with a layer of HfO₂, less this stack's. The learned potential is poor for open 4f shells, so it melted Y in place of Ho, and only the DFT relaxation tells the two apart. There Ho is trivalent, with its 4f electrons held in the core, so their levels are left out of the gap.", "check_against_measurements": "This method missed its check: for six elements, differences between mean shifts were 0.32 V off, where 0.25 was allowed and predicting no change gives 0.44. That supports a large change's direction, and not its size. The other quantities are unchecked. No measured shift was compared for Ho. No measured shift was compared for Tl.", "limits": "There is no silicon channel, gate metal or fixed charge, and the layer was put at the interface by hand. The potentials have no explicit long-range electrostatics. PET-MAD's energies favour large dipoles more than r²SCAN's do, so it probably exaggerates differences between layers. The slab's free faces can set its gap. The melt's height is fixed by an assumed volume for each oxide, which the added thickness mostly repeats.", "note": "This is one small glass. Its step scatters from glass to glass by 0.6 to 1.2 V, depending on the layer, so only the mean of many is a prediction. A state's shares are as our DFT code divides it among the atoms, and another division would give other shares.", "caution": "Some of these results are doubtful; see the notes after them.", "zero_of_the_shifts": "The blank only adds HfO₂ to HfO₂, which should shift nothing, yet its vacuum step lies 0.26 ± 0.05 V from that of the stack with no layer, for an unknown cause. So the zero of these shifts is unsure by about that much, and those from the blank were mostly more negative than the measured ones.", "threshold_shift_of_all_cells_V": {"mean": -0.807, "standard_error": 0.076, "cells": 126, "mean_from_the_stack_with_no_layer": -0.536}, "r2SCAN": {"vacuum_step_hafnia_less_silica_eV": -0.969, "slab_gap_eV": 3.632, "highest_filled_state_shares": {"O": 0.73, "Si": 0.01, "Hf": 0.02, "Ho": 0.01, "Tl": 0.23}, "lowest_empty_state_shares": {"O": 0.38, "Si": 0.0, "Hf": 0.26, "Ho": 0.01, "Tl": 0.35}, "threshold_shift_V": -1.03, "largest_force_left_eV_per_angstrom": 0.081, "dopants": {"Ho": {"effective_coordination_number": 6.3, "oxygen_bond_angstrom": 2.3, "share_of_its_oxygens_on_Si": 0.24, "share_of_its_oxygens_on_Hf": 0.76}, "Tl": {"effective_coordination_number": 3.73, "oxygen_bond_angstrom": 2.708, "share_of_its_oxygens_on_Si": 0.13, "share_of_its_oxygens_on_Hf": 0.87}}, "Si_O_Si_bridges": 46, "oxygens_on_one_Si": 4, "O_O_bonds": 0}, "HSE06_on_that_structure": {"vacuum_step_hafnia_less_silica_eV": -1.049, "slab_gap_eV": 4.353}, "structure_from_the_learned_potentials": {"cell_angstrom": [10.5, 10.5, 29.0], "elements": "O O O O Si O O Si O O O Si O O Si O O Si O O O O O O O O O O Si O Si O Si O O Si O Si O O O O Si O Si O O Si O O Si Si Si O O Si O O O O O Si Si O Si Si O Si Si Si O O O O O O O O O O O Hf Hf O Hf Hf O O O O O O O O O O O O O Hf O Hf O Hf O O O Hf O O O O Hf O O O O O Hf O Hf O Hf Hf Hf Hf Hf Hf Hf Hf O O O Hf Hf O O Hf O O O Hf O Hf Ho O O Tl Ho Tl O Ho Ho Tl O Tl O O O O", "tags": "1011110101001111001100110100100110001000100101010101011100000001010010011121111122212121112221212222221212111222111122121121111121221222222211121111111111111111", "positions_angstrom": [[1.093, 2.028, 9.701], [8.316, 8.392, 5.371], [4.655, 5.711, 13.503], [1.924, 0.762, 11.775], [1.612, 2.281, 11.213], [8.972, 4.817, 12.25], [6.318, 6.711, 5.193], [4.251, 3.522, 10.306], [1.421, 1.264, 5.447], [6.453, 0.805, 10.272], [6.534, 1.057, 5.872], [5.37, 5.598, 5.884], [4.233, 9.885, 10.198], [4.175, 4.856, 9.365], [8.851, 9.104, 11.428], [0.323, 2.901, 12.046], [9.181, 1.003, 5.513], [1.27, 0.757, 8.744], [7.865, 10.157, 12.147], [8.243, 2.23, 11.778], [0.269, 9.429, 5.647], [5.67, 9.144, 5.679], [8.898, 7.618, 12.114], [3.474, 7.438, 9.187], [2.613, 5.385, 7.488], [6.817, 6.196, 12.024], [7.86, 4.992, 8.049], [8.038, 2.604, 7.229], [5.484, 6.879, 12.752], [3.978, 0.631, 5.647], [2.709, 4.539, 6.103], [8.901, 6.152, 10.006], [3.734, 8.362, 10.519], [3.137, 3.019, 6.4], [5.168, 0.045, 7.945], [8.206, 8.943, 8.272], [1.266, 9.894, 9.565], [0.126, 0.5, 6.03], [1.202, 4.577, 5.511], [2.591, 0.856, 7.817], [2.81, 3.344, 11.149], [9.595, 8.329, 7.693], [6.825, 8.054, 5.954], [4.769, 7.625, 11.489], [2.78, 1.459, 6.316], [4.344, 2.083, 9.48], [8.992, 4.563, 5.709], [8.342, 6.213, 11.525], [10.44, 6.802, 5.719], [5.4, 3.659, 11.372], [10.389, 5.257, 6.192], [1.358, 9.837, 11.182], [3.793, 6.082, 8.328], [10.36, 9.63, 11.705], [9.44, 3.681, 9.891], [7.058, 1.055, 11.776], [3.939, 5.173, 5.216], [8.042, 10.459, 7.706], [7.034, 8.044, 7.583], [0.086, 0.824, 7.642], [4.993, 6.322, 7.285], [9.786, 8.22, 6.078], [7.77, 4.099, 6.699], [8.345, 8.962, 9.883], [9.235, 4.966, 8.918], [5.047, 0.612, 9.463], [6.305, 4.276, 6.041], [5.329, 0.082, 6.322], [9.342, 3.359, 11.473], [7.97, 1.132, 6.594], [10.423, 5.112, 7.826], [2.381, 8.61, 11.446], [2.457, 4.946, 18.767], [10.092, 3.631, 20.156], [5.803, 7.006, 23.753], [4.509, 6.992, 20.099], [4.873, 3.512, 20.082], [0.362, 4.463, 14.718], [4.651, 0.054, 20.123], [4.647, 8.188, 17.724], [8.565, 1.754, 21.991], [1.845, 8.751, 23.379], [4.432, 0.003, 22.28], [8.494, 3.467, 16.473], [9.679, 3.504, 22.28], [5.954, 5.466, 19.692], [5.843, 5.249, 21.797], [9.797, 1.447, 17.796], [6.873, 3.732, 14.62], [6.739, 10.204, 18.647], [8.244, 7.0, 23.806], [2.993, 0.002, 23.804], [3.316, 5.253, 21.992], [2.77, 6.487, 16.425], [0.552, 7.004, 23.751], [1.87, 7.05, 20.254], [5.803, 3.502, 23.755], [0.595, 8.75, 21.794], [2.993, 3.502, 23.807], [1.844, 5.252, 23.379], [8.244, 0.002, 23.804], [7.097, 8.751, 23.381], [9.45, 8.853, 18.064], [1.845, 1.75, 23.38], [3.094, 2.421, 13.925], [0.593, 5.253, 21.793], [9.974, 10.329, 20.179], [0.507, 8.519, 19.617], [9.73, 6.867, 20.095], [3.316, 1.754, 21.991], [8.567, 8.752, 21.99], [8.564, 5.253, 21.989], [2.957, 7.203, 18.467], [4.586, 4.256, 15.815], [7.726, 1.928, 19.398], [6.963, 7.22, 19.258], [8.244, 3.504, 23.807], [5.843, 1.744, 21.798], [0.948, 5.54, 16.451], [0.593, 1.743, 21.795], [3.687, 3.824, 17.586], [7.445, 4.566, 18.624], [7.096, 1.75, 23.382], [5.583, 8.737, 19.397], [8.713, 0.099, 18.697], [0.718, 5.418, 19.726], [1.402, 2.725, 14.777], [6.524, 4.049, 16.616], [4.43, 3.503, 22.284], [5.762, 1.685, 19.581], [2.993, 7.002, 23.805], [5.844, 8.75, 21.797], [1.962, 3.498, 16.563], [9.682, 0.003, 22.278], [7.096, 5.252, 23.382], [3.316, 8.752, 21.99], [0.553, 3.504, 23.749], [4.431, 7.004, 22.281], [5.803, 0.003, 23.753], [0.552, 0.002, 23.751], [0.335, 1.147, 14.954], [9.057, 3.208, 18.453], [4.972, 5.376, 17.945], [9.681, 7.003, 22.278], [8.701, 5.012, 14.693], [7.063, 5.964, 16.204], [5.74, 7.898, 13.985], [4.301, 10.265, 13.748], [4.991, 3.463, 13.484], [8.443, 1.109, 15.206], [2.135, 9.094, 18.654], [8.706, 6.736, 17.854], [4.912, 6.649, 15.694], [0.931, 9.428, 15.901], [0.824, 6.957, 18.048], [1.693, 1.553, 19.6], [9.788, 6.53, 15.865], [5.974, 1.335, 12.915], [10.204, 4.84, 17.949], [5.284, 2.492, 17.719]]}, "structure_after_r2SCAN": {"cell_angstrom": [10.5, 10.5, 29.0], "elements": "O O O O Si O O Si O O O Si O O Si O O Si O O O O O O O O O O Si O Si O Si O O Si O Si O O O O Si O Si O O Si O O Si Si Si O O Si O O O O O Si Si O Si Si O Si Si Si O O O O O O O O O O O Hf Hf O Hf Hf O O O O O O O O O O O O O Hf O Hf O Hf O O O Hf O O O O Hf O O O O O Hf O Hf O Hf Hf Hf Hf Hf Hf Hf Hf O O O Hf Hf O O Hf O O O Hf O Hf Ho O O Tl Ho Tl O Ho Ho Tl O Tl O O O O", "tags": "1011110101001111001100110100100110001000100101010101011100000001010010011121111122212121112221212222221212111222111122121121111121221222222211121111111111111111", "positions_angstrom": [[1.12, 2.043, 9.675], [8.316, 8.392, 5.371], [4.763, 5.615, 13.43], [1.954, 0.747, 11.725], [1.66, 2.273, 11.178], [9.023, 4.781, 12.203], [6.318, 6.711, 5.193], [4.289, 3.511, 10.277], [1.421, 1.264, 5.447], [6.494, 0.779, 10.234], [6.534, 1.057, 5.872], [5.37, 5.598, 5.884], [4.263, 9.872, 10.206], [4.181, 4.849, 9.348], [8.875, 9.062, 11.421], [0.362, 2.875, 12.003], [9.181, 1.003, 5.513], [1.27, 0.757, 8.744], [7.887, 10.114, 12.132], [8.311, 2.168, 11.718], [0.269, 9.429, 5.647], [5.67, 9.144, 5.679], [8.946, 7.583, 12.119], [3.482, 7.437, 9.184], [2.613, 5.385, 7.488], [6.848, 6.169, 11.872], [7.86, 4.992, 8.049], [8.038, 2.604, 7.229], [5.557, 6.815, 12.697], [3.978, 0.631, 5.647], [2.709, 4.539, 6.103], [8.975, 6.159, 9.992], [3.757, 8.35, 10.523], [3.137, 3.019, 6.4], [5.168, 0.045, 7.945], [8.206, 8.943, 8.272], [1.261, 9.887, 9.547], [0.126, 0.5, 6.03], [1.202, 4.577, 5.511], [2.591, 0.856, 7.817], [2.854, 3.336, 11.128], [9.595, 8.329, 7.693], [6.825, 8.054, 5.954], [4.777, 7.603, 11.494], [2.78, 1.459, 6.316], [4.36, 2.063, 9.464], [8.992, 4.563, 5.709], [8.394, 6.189, 11.499], [10.44, 6.802, 5.719], [5.482, 3.629, 11.29], [10.389, 5.257, 6.192], [1.373, 9.82, 11.161], [3.793, 6.082, 8.328], [10.376, 9.612, 11.686], [9.444, 3.66, 9.852], [7.11, 1.017, 11.732], [3.939, 5.173, 5.216], [8.042, 10.459, 7.706], [7.034, 8.044, 7.583], [0.086, 0.824, 7.642], [4.993, 6.322, 7.285], [9.786, 8.22, 6.078], [7.77, 4.099, 6.699], [8.351, 8.93, 9.881], [9.235, 4.966, 8.918], [5.068, 0.6, 9.462], [6.305, 4.276, 6.041], [5.329, 0.082, 6.322], [9.382, 3.322, 11.427], [7.97, 1.132, 6.594], [10.423, 5.112, 7.826], [2.39, 8.593, 11.423], [2.748, 4.701, 18.582], [10.392, 3.338, 19.932], [6.097, 6.721, 23.543], [4.792, 6.72, 19.899], [5.151, 3.231, 19.87], [0.574, 4.238, 14.578], [4.936, -0.228, 19.914], [4.939, 7.91, 17.54], [8.86, 1.47, 21.781], [2.14, 8.466, 23.169], [4.726, -0.282, 22.07], [8.738, 3.221, 16.261], [9.974, 3.22, 22.07], [6.24, 5.202, 19.496], [6.138, 4.964, 21.587], [10.083, 1.196, 17.581], [7.088, 3.614, 14.434], [7.037, 9.927, 18.47], [8.539, 6.716, 23.595], [3.287, -0.283, 23.594], [3.611, 4.968, 21.782], [3.048, 6.259, 16.259], [0.846, 6.719, 23.541], [2.145, 6.785, 20.07], [6.097, 3.217, 23.545], [0.89, 8.466, 21.584], [3.288, 3.217, 23.597], [2.139, 4.967, 23.169], [8.539, -0.283, 23.593], [7.392, 8.466, 23.17], [9.73, 8.592, 17.86], [2.14, 1.465, 23.169], [3.294, 2.252, 13.794], [0.888, 4.968, 21.583], [10.255, 10.07, 19.969], [0.785, 8.25, 19.427], [10.01, 6.588, 19.884], [3.61, 1.469, 21.781], [8.862, 8.467, 21.78], [8.859, 4.968, 21.779], [3.228, 6.956, 18.299], [4.826, 4.037, 15.654], [8.007, 1.667, 19.175], [7.251, 6.951, 19.077], [8.538, 3.219, 23.597], [6.138, 1.459, 21.587], [1.22, 5.33, 16.267], [0.887, 1.458, 21.585], [3.954, 3.556, 17.42], [7.736, 4.311, 18.443], [7.39, 1.466, 23.171], [5.879, 8.468, 19.213], [9.008, -0.157, 18.485], [1.002, 5.139, 19.529], [1.596, 2.509, 14.652], [6.767, 3.828, 16.436], [4.725, 3.218, 22.073], [6.048, 1.399, 19.367], [3.288, 6.717, 23.595], [6.138, 8.465, 21.587], [2.208, 3.252, 16.42], [9.976, -0.282, 22.068], [7.391, 4.967, 23.171], [3.61, 8.467, 21.78], [0.847, 3.219, 23.539], [4.726, 6.719, 22.07], [6.098, -0.282, 23.543], [0.847, -0.282, 23.541], [0.567, 0.907, 14.772], [9.332, 2.955, 18.24], [5.269, 5.095, 17.755], [9.976, 6.718, 22.068], [8.941, 4.823, 14.602], [7.351, 5.75, 16.068], [5.895, 7.776, 13.947], [4.357, 10.274, 13.721], [5.152, 3.391, 13.403], [8.702, 0.844, 15.065], [2.409, 8.853, 18.472], [8.998, 6.484, 17.699], [5.186, 6.466, 15.607], [1.136, 9.124, 15.782], [1.106, 6.702, 17.877], [1.964, 1.264, 19.383], [10.063, 6.342, 15.714], [6.027, 1.31, 12.857], [10.467, 4.602, 17.745], [5.561, 2.223, 17.511]]}, "notes_on_the_results": {"known_limit": "Where our DFT code holds a lanthanide's 4f shell in the core, it uses pslibrary's PAW files with an added f projector. That projector was set by agreement with VASP, so a repeat in VASP isn't wholly independent. "}, "run_times": ["melt and quench of 2 cells with the learned potential PET-MAD, 64 runs (160 atoms): 2,707 to 10,926 s each on 4 vCPUs (AMD EPYC, Intel Xeon).", "r²SCAN relaxation in our DFT code, 126 runs (160 atoms): 123 to 1,698 s each on 16 vCPUs (AMD EPYC, Intel Xeon).", "HSE06 single point in our DFT code, 4 runs (160 atoms): 469 to 783 s each on 16 vCPUs (AMD EPYC, Intel Xeon)."]}